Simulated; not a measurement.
{"formula": "TiGeO4", "space_group": "Cmmm", "property": "point defect", "of": {"defect": "interstitial H"}, "method": {"name": "r²SCAN supercell at one k-point, searched from several starting structures in PBEsol, corrected for its size, and set against HSE06's band edges", "program": "VASP 6.6.1, with our DFT code for the band edges and the permittivity, and pydefect 0.10.1 for the correction", "known_error": "This sort of defect wasn't checked systematically, but donors' levels deeper than 0.1 eV were 0.4 eV from measured ones on average, and anion vacancies' 0.6 eV; formation energies were 0.5 eV off for Schottky and Frenkel pairs, nearly all in halides, and a like calculation of neutral oxygen vacancies was 0.8 eV off."}, "notes": ["Charges from +1 to −1 were calculated, in a supercell of 78 atoms whose images lie 9.5 Å apart. There, at one mean-value k-point, away from Γ, VASP relaxed eleven defect structures with PBEsol, and then, with r²SCAN, the best at each charge that the defect held. A relaxation stops, often at its first step in the second functional, once it is predicted to gain under 4 meV more in the first or 8 meV in the second, and that gain is counted. One that runs out of steps may have up to 50 meV left. The size correction (after Kumagai and Oba) uses a static permittivity of 23 to 109 by axis.", "Only its likeliest places were calculated, so a lower one may have been missed. Only the nearest neighbours are listed, so longer bonds may be left out. In such a compound of Ti, HSE06's gap may be too wide as well as too narrow, and the levels' depths err with it. The edges' error also passes into the formation energies of charged states, and of those with a shallow or localised carrier.", "The remaining notes are on the crystal's structure and ground state.", "The gap in r²SCAN is typically 20 to 30% too narrow, by our tests."], "caution": "Some of these results are doubtful; see the notes after them.", "values": {"host_band_gap_eV": 2.9, "stable_charges": [1, 0], "further_charges_may_be_stable": true, "transition_levels": [{"charges": "+1/0", "above_valence_band_eV": 2.79, "below_conduction_band_eV": 0.11, "kind": "electron localised at the defect"}], "formation_energy_with_fermi_level_at_valence_band_top_eV": {"+1": -1.71, "0": 1.08}, "formation_energy_with_fermi_level_in_mid_gap_eV": -0.26, "growth_for_these_energies": {"favours_the_defect": "most", "chemical_potentials_from_elements_at_0_K_eV": {"H": -0.71}, "in_equilibrium_with": ["H₂ gas at 1000 K and 1 bar"]}, "unpaired_electrons": {"+1": 0, "0": 1}}, "structure": {"cell": {"a": 6.384, "b": 6.42, "c": 2.894}, "sites": [["Ti", "2a", 0, 0, 0], ["Ge", "2c", 0.5, 0, 0.5], ["O", "4h", 0.2002, 0, 0.5], ["O", "4i", 0, 0.3098, 0]], "relaxed_in": "r²SCAN", "starting_structure": "a calculated one, made by putting other elements into a structure from the Materials Project or the Crystallography Open Database and relaxing it with the learned potential PET-OMat"}, "ground_state": {"method": "r²SCAN", "program": "our DFT code", "energy_above_hull_meV_per_atom": 15, "magnetic_order": "none"}, "notes_on_the_results": {"notes": ["Aligned by the mean electrostatic potential, HSE06's valence-band top lies 0.77 eV below r²SCAN's, and its conduction-band bottom 0.44 eV above r²SCAN's, whose gap is 1.68 eV with the supercell's settings. Unless it is said below, a deep level stays put while those edges move, so its depth changes by that edge's shift.", "At the level (+1/0) the electron is localised on and around one Ti (one with 6 O neighbours). Its energy is taken from the orbital that it fills, in the distorted cell with that orbital empty, since r²SCAN would spread it out, and moves with the conduction-band bottom from r²SCAN to HSE06. It isn't known whether the defect can turn negative, since no starting structure put a second electron into the first one's distortion.", "At a charge of +1, it has 1 O at 0.99 Å. At a charge of 0 the defect has the localised electron. 42% of its orbital is on one Ti, with 32% in all on two more Ti nearby. The first Ti's 6 bonds to O, of 1.89 to 2.02 Å, change by between −0.01 and +0.06 Å.", "These further numbers aren't settled. The distortion that traps the electron costs 0.58 eV, so that its light would peak at 2.20 eV.", "H₂ is taken as no richer than at 1000 K and 1 bar, and all else is at 0 K. Steam and hydrogen's other gaseous compounds are counted only as solids at 0 K, so in a crystal that hydrogen reduces easily the true formation energy is higher. With the Fermi level less than 1.71 eV above the valence-band top its energy is below zero, so it would form until it had pushed the Fermi level back."]}, "run_times": {"this_property": ["Our DFT code, r²SCAN single point (6 atoms, 144 k-points): 5 s on 4 vCPUs (Intel Xeon 6975P-C).", "Our DFT code, HSE06 single point with band energies (6 atoms, 200 k-points, bands at 1 k-point): 20 s on 16 vCPUs (Intel Xeon).", "Our DFT code, r²SCAN single point with band energies (6 atoms, 432 k-points, bands at 4 k-points): 5 s on 4 vCPUs (AMD EPYC 9R45).", "Our DFT code, r²SCAN DFPT Γ-point phonons, permittivity and Born charges with their ground state (6 atoms, 252 k-points, further k-points of its own for the field's response): 43 s on 4 vCPUs (Intel Xeon 6975P-C).", "Our DFT code, r²SCAN DFPT Γ-point phonons with their ground state (6 atoms, 1,000 k-points): 91 s on 4 vCPUs (Intel Xeon Platinum 8488C).", "pydefect, finite-size charge corrections, 20 runs: 2 to 6 s each on 4 vCPUs, summing to 58 s.", "Its runs, timed or not, include those on the perfect crystal, and any on an element, but not those behind its hull of competing phases."]}}